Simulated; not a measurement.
{"material": "amorphous Si₂N₂O", "defect": "O vacancy", "method": "These results are calculated by density functional theory, in the hybrid HSE06 unless a key names another functional. The film is modelled by 6 periodic cells, with no surface, which were chosen from 32 for a low energy, a wide gap and few dangling bonds. First the learned potential PET-MAD-S 1.6 quenched 1 from the melt at about 60 K/ps, with springs to keep hot anions from pairing; learned NEP potentials quenched 5 from the melt at about 4 K/ps and a chosen density, with springs against gas molecules, and the learned PET-MAD-S 1.6 annealed those. r²SCAN then aged each by keeping whichever of over 100 local disturbances lowered it, and r²SCAN+rVV10 relaxed it to zero stress. Plain r²SCAN then relaxed its atoms once more. Each site is a random O atom of a cell. The film only relaxes about the defect, and isn't melted or annealed with it. The search can move the defect by a bond or more, and to another place at each charge. Our plane-wave PAW DFT code relaxed each charge at fixed volume and spin, first in r²SCAN (500 eV) from distorted starts and from the neighbouring charges' structures, and then in HSE06 (450 eV) from the best of those, at the k-point (¼, ¼, ¼), with Γ too for the band edges. Spin–orbit coupling and zero-point motion are left out. Charged cells have Kumagai and Oba's correction, and vertical levels that of Gake et al., both in our own code, with the film's dielectric constants from perturbation theory in r²SCAN, at Γ in one to three of its cells.", "known_error": "In our tests, mostly on vacancies, H and main-group guests in oxides and nitrides, a site's thermodynamic level in HSE06 moved by 0.05 eV in VASP at the same structures (root mean square), by 0.2 in a cell four times as large, and by 0.2 with 60% more starts, which moved a mean of six sites by 0.1. Most hardly moved, and a few by 1 eV or more. Those starts moved HSE06's vertical levels by 0.4 eV, and formation energies in both HSE06 and r²SCAN by 0.2, apart from two sites in Si₃N₄. Where we compared them, HSE06's gaps of such cells lay from about 1.5 eV under measured ones (SiO₂ and AlN) to about 1 over (Nb₂O₅), so whether a level near an edge is in a real film's gap isn't settled.", "check_against_measurements": "We found no measured level of an identified defect in an amorphous nitride. In HSE06, eleven vertical levels in amorphous oxides were 0.9 eV from measured absorption, photoemission and detrapping energies (root mean square), which misses our bar of 0.6, though an absorption also has the attraction that these leave out. The error in a change was 1.2 eV, against 2.1 for predicting none. HSE06's thermodynamic levels in two silicate glasses failed against redox potentials in melts: under 80% of pairs were in order, and changes were worse than predicting none. A melt compensates each charge and these cells don't, and the errors follow the defect's charge, by about 1 eV for each unit.", "definitions": "A level is the Fermi level at which two relaxed charges are equal in energy, whatever barrier lies between them. A vertical level keeps the atoms of its first charge, and has no attraction between electron and hole. Each method's edges are its own highest filled and lowest empty levels of the same cell with nothing added. They can be tail states, and they and the film's own traps can lie on the miscoordinated atoms that a fast quench leaves. U is the level at which a charge gains an electron less that at which it loses one. It is given only at sites where every carrier is on or beside the defect, so its mean needn't be the difference of the mean levels. A carrier counts as spread if under about half of it lies in a sphere of 15 atoms' volume. So small a cell can't hold a shallow, hydrogen-like state. A state with no unpaired electron is spin-restricted. Each method has its own state of each charge, which is the lowest that it found, except that one with a spread carrier has to be 0.7 eV lower to count, and one with a carrier trapped elsewhere 0.5 eV. Charges that weren't tried can be lower, as the film itself can trap further carriers. A bond is any contact within 0.45 Å of the covalent radii's sum that no third atom bridges at over 80°. Formation energies have the Fermi level at the method's own valence edge, and exchange atoms with O₂ molecules. They leave out what the glass itself gained, where undoing the defect shows a gain. That as first relaxed is of the vacancy where it was made, with no search. An atom's spin or share is that in its Voronoi cell.", "charges_tried": ["+2", "+1", "0", "−1", "−2"], "site": "9 of 12", "place_angstrom": [1.28, 5.48, 6.0], "bonds_of_the_O_that_was_there_in_r2scan": "Si at 1.65, Si at 1.67 Å", "the_host_cells_atoms_by_number_of_bonds_in_r2scan": {"N": {"2": 1, "3": 42, "4": 1}, "O": {"2": 22}, "Si": {"4": 44}}, "structure_before_relaxing_made_from_the_r2scan_host": {"lattice_angstrom": [[10.882, 0.043, 0.028], [0.043, 10.531, -0.112], [0.028, -0.112, 10.928]], "positions_angstrom": {"N1": [3.54, 1.75, 7.59], "N2": [4.37, 1.35, 4.31], "N3": [6.91, 5.54, 5.62], "N4": [8.77, 7.48, 9.7], "N5": [7.25, 0.51, 3.97], "N6": [9.35, 7.92, 1.51], "N7": [2.83, 6.59, 3.69], "N8": [6.58, 8.0, 3.61], "N9": [4.87, 3.47, 5.88], "N10": [1.33, 0.74, 10.61], "N11": [2.66, 8.43, 6.0], "N12": [3.5, 10.51, 1.54], "N13": [9.22, 5.3, 0.28], "N14": [0.47, 10.29, 5.78], "N15": [8.69, 10.05, 10.65], "N16": [6.85, 6.48, 1.31], "N17": [10.92, 7.11, 3.71], "N18": [3.89, 5.09, 1.37], "N19": [2.04, 6.16, 10.32], "N20": [1.95, 9.88, 8.11], "N21": [6.34, 1.31, 6.62], "N22": [5.47, 5.63, 9.98], "N23": [1.88, 7.98, 1.6], "N24": [10.77, 5.55, 8.6], "N25": [2.93, 4.0, 3.85], "N26": [4.69, 7.68, 1.34], "N27": [8.09, 1.67, 8.77], "N28": [4.8, 7.43, 5.56], "N29": [6.72, 2.89, 4.08], "N30": [7.58, 9.65, 8.17], "N31": [2.05, 2.85, 5.73], "N32": [10.25, -0.04, 8.55], "N33": [5.35, 5.42, 3.75], "N34": [8.02, 5.11, 8.52], "N35": [9.54, 5.86, 6.01], "N36": [0.86, 2.49, 1.92], "N37": [0.3, 8.65, 10.29], "N38": [3.69, 9.12, 3.49], "N39": [1.55, 3.73, 10.6], "N40": [7.3, 3.44, 10.73], "N41": [10.88, 4.27, 4.09], "N42": [4.73, 9.72, 7.41], "N43": [5.84, 3.13, 8.7], "N44": [8.96, 3.05, 2.29], "O45": [6.29, 0.71, 10.39], "O46": [0.34, 7.77, 7.07], "O47": [1.95, 0.72, 3.89], "O48": [6.03, 8.27, 9.91], "O49": [2.86, 8.91, 10.51], "O50": [10.34, 1.63, 4.09], "O51": [3.95, 7.26, 8.25], "O52": [9.19, 1.22, 6.46], "O53": [0.64, 2.01, 7.7], "O54": [7.22, 1.41, 1.57], "O55": [8.78, 5.78, 3.1], "O56": [8.95, 8.87, 4.18], "O57": [8.04, 3.49, 6.53], "O58": [10.03, 2.57, 10.71], "O59": [1.28, 5.42, 1.89], "O60": [6.84, 9.31, 5.75], "O61": [6.55, 7.17, 7.9], "O62": [6.74, 9.43, 1.44], "O63": [3.84, 0.51, 9.84], "O64": [0.08, 9.72, 2.98], "O65": [2.2, 4.15, 8.12], "Si66": [9.97, 5.73, 4.25], "Si67": [1.35, 4.88, 9.32], "Si68": [1.69, 7.78, 10.83], "Si69": [1.44, 6.79, 2.74], "Si70": [4.1, 8.18, 6.9], "Si71": [7.39, 8.16, 8.93], "Si72": [6.05, 1.45, 4.75], "Si73": [6.26, 7.97, 1.94], "Si74": [8.14, 5.13, 6.73], "Si75": [8.88, 3.58, 0.58], "Si76": [2.27, 5.05, 0.65], "Si77": [10.57, 2.9, 3.01], "Si78": [2.83, 0.15, 0.1], "Si79": [5.19, 6.1, 0.76], "Si80": [2.08, 2.7, 7.38], "Si81": [3.43, 8.73, 1.81], "Si82": [6.05, 4.27, 4.82], "Si83": [6.04, 6.73, 4.68], "Si84": [7.97, 2.02, 7.12], "Si85": [0.76, 10.09, 9.39], "Si86": [3.78, 5.25, 3.12], "Si87": [1.28, 9.05, 6.69], "Si88": [0.08, 6.16, 6.92], "Si89": [3.43, 7.88, 4.6], "Si90": [3.47, 0.17, 8.29], "Si91": [5.33, 7.04, 9.05], "Si92": [7.73, 2.02, 2.98], "Si93": [10.62, 0.82, 7.11], "Si94": [6.78, 2.12, 9.77], "Si95": [1.5, 4.24, 4.89], "Si96": [6.36, 10.09, 7.05], "Si97": [6.67, 4.49, 9.46], "Si98": [7.17, 0.12, 0.64], "Si99": [3.39, 0.25, 3.37], "Si100": [0.43, 0.3, 4.22], "Si101": [3.54, 2.79, 4.89], "Si102": [10.03, 8.44, 3.06], "Si103": [8.55, 6.32, 1.54], "Si104": [0.7, 2.42, 0.31], "Si105": [5.05, 2.54, 7.3], "Si106": [9.27, 5.8, 9.52], "Si107": [8.68, 0.1, 9.11], "Si108": [9.56, 8.53, 10.86], "Si109": [7.42, 9.37, 4.25]}}, "gap_in_hse06_ev": 4.23, "gap_in_r2scan_ev": 3.28, "levels": [{"charges": "+2/+1", "above_valence_edge_in_hse06_ev": 0.75, "below_conduction_edge_in_hse06_ev": 3.48, "above_valence_edge_in_r2scan_ev": 0.04}, {"charges": "+1/0", "above_valence_edge_in_hse06_ev": 1.43, "below_conduction_edge_in_hse06_ev": 2.8, "above_valence_edge_in_r2scan_ev": 0.78}, {"charges": "0/−1", "above_valence_edge_in_hse06_ev": 3.26, "below_conduction_edge_in_hse06_ev": 0.98, "above_valence_edge_in_r2scan_ev": 2.56}, {"charges": "−1/−2", "above_valence_edge_in_hse06_ev": 3.92, "below_conduction_edge_in_hse06_ev": 0.31, "above_valence_edge_in_r2scan_ev": 3.23}], "vertical_levels": [{"from_charge": "+2", "to_charge": "+1", "above_valence_edge_in_hse06_ev": 2.73, "below_conduction_edge_in_hse06_ev": 1.51}, {"from_charge": "+1", "to_charge": "+2", "above_valence_edge_in_hse06_ev": -0.91, "below_conduction_edge_in_hse06_ev": 5.15, "notes_on_hse06": ["Here it lies within the valence band."]}, {"from_charge": "+1", "to_charge": "0", "above_valence_edge_in_hse06_ev": 3.42, "below_conduction_edge_in_hse06_ev": 0.82}, {"from_charge": "0", "to_charge": "−1", "above_valence_edge_in_hse06_ev": 4.16, "below_conduction_edge_in_hse06_ev": 0.07}, {"from_charge": "−1", "to_charge": "0", "above_valence_edge_in_hse06_ev": 2.35, "below_conduction_edge_in_hse06_ev": 1.88}, {"from_charge": "−1", "to_charge": "−2", "above_valence_edge_in_hse06_ev": 5.05, "below_conduction_edge_in_hse06_ev": -0.82, "notes_on_hse06": ["Here it lies within the conduction band."]}, {"from_charge": "−2", "to_charge": "−1", "above_valence_edge_in_hse06_ev": 2.41, "below_conduction_edge_in_hse06_ev": 1.82}], "u_by_charge_in_hse06_ev": {"+1": 0.68, "0": 1.82, "−1": 0.67}, "neutral_formation_energy_as_first_relaxed_in_hse06_ev": 6.05, "neutral_formation_energy_as_first_relaxed_in_r2scan_ev": 6.22, "states_in_hse06": [{"charge": "+2", "unpaired_electrons": 0, "lowest_of_the_charges_tried_at_fermi_levels": "below 0.75 eV", "formation_energy_in_hse06_ev": 3.86, "formation_energy_in_r2scan_ev": 5.39, "correction_included_in_hse06_ev": 0.88, "unpaired_electrons_tried_in_either_method": [0], "starts": {"HSE06": 1, "r²SCAN": 10}, "largest_force_ev_per_angstrom": 0.013, "relaxed_positions_of_atoms_that_moved_over_0.15_angstrom": {"N1": [3.43, 1.87, 7.47], "N7": [2.87, 6.45, 3.73], "N18": [3.96, 5.18, 1.27], "N24": [10.67, 5.61, 8.76], "N25": [3.26, 3.69, 3.38], "N31": [2.06, 2.94, 5.33], "N36": [0.86, 2.68, 2.16], "N44": [8.8, 2.98, 2.27], "O50": [10.26, 1.51, 4.04], "O53": [0.57, 2.09, 7.4], "O54": [7.03, 1.4, 1.54], "O58": [10.1, 2.6, 10.91], "O65": [1.93, 4.26, 7.87], "Si77": [10.28, 2.84, 3.07], "Si80": [1.97, 2.82, 7.02], "Si86": [3.9, 5.21, 3.02], "Si88": [-0.28, 6.39, 7.25], "Si92": [7.57, 1.95, 2.94], "Si95": [1.58, 3.49, 3.67], "Si101": [3.68, 2.79, 4.79], "Si104": [0.78, 2.49, 0.42], "Si106": [9.16, 5.8, 9.63]}}, {"charge": "+1", "unpaired_electrons": 1, "carriers": "on or beside the defect", "lowest_of_the_charges_tried_at_fermi_levels": "above 0.75 eV and below 1.43 eV", "formation_energy_in_hse06_ev": 4.62, "formation_energy_in_r2scan_ev": 5.43, "correction_included_in_hse06_ev": 0.18, "atoms_with_most_spin": [{"atom": "Si88", "spin": 0.66, "from_where_the_vacancy_was_made_angstrom": 1.8, "bonds": "O at 1.65, N at 1.76, N at 1.79 Å"}], "unpaired_electrons_tried_in_either_method": [1], "starts": {"HSE06": 1, "r²SCAN": 16}, "largest_force_ev_per_angstrom": 0.032, "relaxed_positions_of_atoms_that_moved_over_0.15_angstrom": {"N1": [3.45, 1.83, 7.46], "N7": [2.87, 6.44, 3.73], "N18": [3.97, 5.17, 1.27], "N25": [3.26, 3.68, 3.38], "N31": [2.07, 2.93, 5.34], "N36": [0.87, 2.66, 2.16], "N44": [8.81, 2.97, 2.25], "O46": [0.2, 7.89, 7.18], "O50": [10.25, 1.49, 4.03], "O53": [0.59, 2.09, 7.41], "O54": [7.02, 1.4, 1.54], "O58": [10.11, 2.59, 10.9], "O59": [1.4, 5.33, 1.9], "O65": [2.03, 4.19, 7.94], "Si77": [10.29, 2.83, 3.06], "Si80": [1.99, 2.8, 7.04], "Si86": [3.89, 5.21, 3.02], "Si88": [0.05, 6.25, 7.06], "Si92": [7.58, 1.95, 2.93], "Si95": [1.57, 3.48, 3.68], "Si101": [3.68, 2.78, 4.79], "Si104": [0.79, 2.48, 0.42]}}, {"charge": "0", "unpaired_electrons": 0, "carriers": "on or beside the defect", "lowest_of_the_charges_tried_at_fermi_levels": "above 1.43 eV and below 3.26 eV", "formation_energy_in_hse06_ev": 6.05, "formation_energy_in_r2scan_ev": 6.21, "unpaired_electrons_tried_in_either_method": [0, 2], "starts": {"HSE06": 1, "r²SCAN": 29}, "largest_force_ev_per_angstrom": 0.042, "relaxed_positions_of_atoms_that_moved_over_0.15_angstrom": {"Si88": [0.16, 6.03, 6.84]}}, {"charge": "−1", "unpaired_electrons": 1, "carriers": "on or beside the defect", "lowest_of_the_charges_tried_at_fermi_levels": "above 3.26 eV and below 3.92 eV", "formation_energy_in_hse06_ev": 9.31, "formation_energy_in_r2scan_ev": 8.78, "correction_included_in_hse06_ev": 0.34, "atoms_with_most_spin": [{"atom": "Si95", "spin": 0.35, "from_where_the_vacancy_was_made_angstrom": 1.6, "bonds": "N at 1.76, N at 1.77, N at 1.87 Å"}, {"atom": "Si88", "spin": 0.28, "from_where_the_vacancy_was_made_angstrom": 1.5, "bonds": "O at 1.71, N at 1.81, N at 1.88 Å"}], "unpaired_electrons_tried_in_either_method": [1], "starts": {"HSE06": 1, "r²SCAN": 20}, "largest_force_ev_per_angstrom": 0.021, "relaxed_positions_of_atoms_that_moved_over_0.15_angstrom": {"N25": [2.99, 3.92, 3.73]}}, {"charge": "−2", "unpaired_electrons": 0, "carriers": "on or beside the defect", "lowest_of_the_charges_tried_at_fermi_levels": "above 3.92 eV", "formation_energy_in_hse06_ev": 13.23, "formation_energy_in_r2scan_ev": 12.01, "correction_included_in_hse06_ev": 1.2, "shortest_new_or_shortened_unbridged_contacts_between_the_films_cations": ["Si88–Si95 at 2.47 Å"], "unpaired_electrons_tried_in_either_method": [0], "starts": {"HSE06": 1, "r²SCAN": 18}, "largest_force_ev_per_angstrom": 0.066, "relaxed_positions_of_atoms_that_moved_over_0.15_angstrom": {"N2": [4.37, 1.17, 4.48], "N7": [2.84, 6.38, 3.74], "N25": [3.52, 3.51, 3.34], "N31": [2.09, 3.03, 5.68], "N38": [3.58, 9.01, 3.52], "N41": [10.72, 4.27, 4.15], "O53": [0.86, 1.85, 7.78], "Si69": [1.46, 6.64, 2.79], "Si86": [3.85, 5.07, 3.05], "Si89": [3.39, 7.73, 4.61], "Si95": [0.51, 3.9, 5.73]}}]}